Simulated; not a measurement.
{"material": "amorphous B₆₇Si₃₃ oxynitride with 50% N", "nominal_atomic_percent": {"B": 28.73, "N": 28.56, "O": 28.56, "Si": 14.15}, "how_its_cells_were_made": "The learned potential PET-MAD-S 1.6 cooled 6 melts of about 98 atoms (starting temperature 3300 to 4200 K) at 92 to 120 K/ps, with its pressure corrected to DFT's, to 45% of their starting temperature, and then to 300 K in a few ps. VASP, in r²SCAN+rVV10 without spin, then relaxed each glass's atoms and volume at 0 K. Springs kept the hot anions from pairing. So fast a quench leaves more disorder than a real glass has, and the composition may really crystallise or unmix.", "caution": "Some of these results are doubtful; see the notes after them.", "cells": 6, "density": {"method": "The volume that VASP's r²SCAN+rVV10 gave after the learned potential's quench.", "known_error": "It was 4% from the measured density (root mean square) in 45 oxide glasses and dense films.", "g_per_cm3": 2.23}, "thermal_conductivity": {"method": "Calculated by the harmonic theory of Allen and Feldman, in r²SCAN+rVV10 without spin, by our plane-wave PAW DFT code. That relaxed each cell's atoms again at its volume, to 0.003 eV/Å, and found its force constants by perturbation theory, at 500 eV and Γ. They were interpolated to 4×4×4 wavevectors, with the long-ranged forces of the Born charges. A mode's diffusivity sums its couplings to the others by the heat flux, and we gave that sum's delta function a Gaussian's standard deviation of 2 to 2.2 meV, which is four spacings of the lower half of the modes. The modes have Bose–Einstein statistics, and the structure is frozen at every temperature. Anharmonicity, the long free paths of sound waves, any electrons' heat and a film's interfaces are left out.", "known_error": "It usually reads low, and it failed its check on films. For about 55 bulk oxide glasses at room temperature, it gave a median 0.8 of the measured value, and 0.65 to 1.1 for eight in ten. About a quarter of those were measured as diffusivities, which we multiplied by our own heat capacities. For 19 oxide and nitride films the median was 0.8 too, but that range was 0.5 to 1.6, and it predicted the changes between one laboratory's films no better than assuming none. In–Zn and In–Ga–Zn oxides read 0.45 to 0.75, and no oxide of Hf or Zr could be checked. Other temperatures are nearly unchecked, and the cold values can be much lower still, as Si₃N₄'s was at 100 K.", "numerical_tests": "In tests on three to fourteen oxide cells each, other k-points, a higher cutoff or HSE06 moved the value at 300 K by under 2%. Twice the atoms moved Al₂O₃'s by 2%, and SiO₂'s by −1 ± 8%. VASP's force constants, with our own sum, agreed within 3% in two cells.", "at_300_k_w_per_m_k": 0.894, "its_standard_error_over_the_cells": 0.02, "by_cell_at_300_k_w_per_m_k": {"1": 0.833, "2": 0.903, "3": 0.857, "4": 0.895, "5": 0.978, "6": 0.899}, "thermal_diffusivity_at_300_k_mm2_per_s": 0.501, "by_temperature_w_per_m_k": {"100 K": 0.364, "150 K": 0.542, "200 K": 0.686, "250 K": 0.801, "300 K": 0.894, "400 K": 1.03, "500 K": 1.13, "600 K": 1.2}}, "minimum_thermal_conductivity": {"method": "Cahill and Pohl's formula, for comparison, with the speeds of sound from Voigt's averages of VASP's r²SCAN+rVV10 elastic constants. For those a learned potential proposed how the ions follow a strain.", "known_error": "For about 75 oxides and nitrides, the value at 300 K was a median 1.0 times the measured one, and 0.7 to 1.6 for eight in ten. Such cells' Young's moduli average about a fifth under the measured ones, so the speeds are probably a tenth low.", "longitudinal_and_transverse_speeds_km_per_s": [7.19, 4.09], "at_300_k_w_per_m_k": 1.3, "at_high_temperature_w_per_m_k": 1.7}, "thermodynamics": {"method": "Our harmonic sums over the same r²SCAN+rVV10 modes of our DFT code, at constant volume.", "known_error": "They weren't checked against measurements. They leave out anharmonicity, expansion, the glass transition and the configurational entropy.", "heat_capacity_j_per_g_k": {"100 K": 0.239, "150 K": 0.397, "200 K": 0.545, "250 K": 0.68, "300 K": 0.8, "400 K": 0.994, "500 K": 1.14, "600 K": 1.24}, "vibrational_entropy_at_300_k_j_per_k_and_mole_of_atoms": 10.6, "zero_point_energy_mev_per_atom": 128.0}, "vibrations": {"method": "Our sums over the same harmonic r²SCAN+rVV10 modes and Allen–Feldman diffusivities of our DFT code, with the cells pooled. A participation ratio is 1 where all atoms share a mode's energy equally.", "known_error": "They weren't checked against measurements. In four cells of various glasses, VASP's wavenumbers agreed within about 5 cm⁻¹ (root mean square). So small a cell describes the lowest band poorly, and overstates a localised mode's participation ratio.", "columns": ["per cent of the modes", "their mean diffusivity in mm²/s", "per cent of the conductivity at 300 K", "their mean participation ratio at Γ", "per cent of the infrared intensity at Γ, by the Born charges of every cell"], "by_wavenumber_per_cm": {"0 to 200": [12.2, 0.753, 35.2, 0.37, 0.2], "200 to 400": [18.3, 0.548, 33.6, 0.41, 1.9], "400 to 600": [16.7, 0.408, 17.5, 0.4, 5.0], "600 to 800": [16.4, 0.309, 8.6, 0.34, 8.0], "800 to 1000": [11.1, 0.251, 2.9, 0.26, 14.6], "1000 to 1200": [10.2, 0.171, 1.0, 0.19, 25.1], "1200 to 1400": [10.6, 0.291, 0.9, 0.21, 33.2], "1400 to 1600": [3.7, 0.298, 0.2, 0.14, 7.2], "1600 to 1800": [0.1, 0.013, 0.0, 0.03, 0.3], "1800 to 2000": [0.6, 0.056, 0.0, 0.02, 3.2], "2000 to 2200": [0.2, 0.1, 0.0, 0.03, 1.4]}}, "dielectric_response": {"method": "Perturbation theory in r²SCAN+rVV10 by our DFT code, on a shifted 2×2×2 mesh, with the ions' part from the harmonic modes at Γ. One soft mode can dominate that part in a cell, so these are medians over every cell.", "known_error": "These weren't themselves checked against measurements. In 356 oxide cells both constants were a median 2% above those of a method in VASP, whose static constant erred by about 25% against measured oxides. That one was 1.6 to 1.8 times too high for five of nine films with much La or Zr, and only 0.4 to 0.6 of the four highest measured constants, those of Nb₂O₅, SrTa₂O₆, LaLuO₃ and a bismuth borate.", "electronic_dielectric_constant": 2.89, "static_dielectric_constant": 4.98, "mean_born_charges_e": {"B": 2.08, "N": -2.01, "O": -1.74, "Si": 3.31}}, "notes_on_the_results": {"caution": ["In these cells, as last relaxed in r²SCAN+rVV10 by our DFT code, boron has only two neighbours within 2 Å at 15 of 169 sites. The learned potential's fast quench often leaves such atoms, which a real glass needn't have. In r²SCAN+rVV10, cells with them typically have a harmonic mode at 1,800 to 2,100 cm⁻¹, which cells without them lack."]}, "run_times": ["r²SCAN+rVV10 relaxation, perturbation theory with a field and Allen–Feldman sums in our DFT code, 6 runs (98 to 100 atoms): 298 to 361 s each on 16 vCPUs (AMD EPYC, Intel Xeon)."]}